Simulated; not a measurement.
{"formula": "Y3Mg4", "space_group": "P6_3/m", "property": "orbital make-up of the electronic states", "method": {"name": "r²SCAN, with Löwdin's projections of the states", "program": "our DFT code", "known_error": "In our tests on 61 crystals, our DFT code and VASP agreed within 0.05 eV on a centre and 1 point on a share nine times in ten, but another choice of orbitals often changes a share by 10 to 60% of itself, and typically moves a centre by 0.1 eV, or by 0.3 for an early metal's d and 0.7 for a metal's p."}, "notes": ["Our DFT code projects the states on free atoms' orbitals, made orthogonal by Löwdin's method, and our own script averages over energy, so counts and shares are approximate.", "A shell's centre is the mean energy of the middle 80% of its filled states, over all its element's atoms, and its marks are the means around their 10% and 90% points. Its count includes its share of the bonds, so a formally empty shell has one too.", "Energies are from the Fermi level, and states are counted down to −17 eV. A shell may have gaps between its marks, so its centre is a mean and needn't be a level. Weight in a distant band can pull a mark far out, and the centre too.", "Densities of states are of both spins, and are converged to about 5%, except beside narrow peaks and in dips. Those at the Fermi level are averaged over about 0.1 eV, so beside a steep edge they take in its tail.", "The rest of the states lies in shells that aren't named, such as most elements' outer s, or in no orbital, as between the atoms. Most metals' empty p shells aren't projected on, so their neighbours' counts and shares take in part of that weight.", "The d shell of Y is wide enough to take in part of the neighbours' states, so its weight in the filled states and at the Fermi level can be too high."], "caution": "The crystal's structure or ground state is in some doubt; see the notes after the results.", "values": {"filled_shells": {"Y 4d": {"electrons_per_atom": 2.5, "centre_eV": -1.02, "lower_mark_eV": -2.7, "upper_mark_eV": -0.2}}, "states_at_the_fermi_level_per_eV_per_atom": 0.81, "mean_states_per_eV_per_atom_in_ranges_from_the_fermi_level": {"−1.5 to 0 eV": 0.78, "−0.3 to 0 eV": 0.88, "0 to 0.3 eV": 0.96, "0 to 1.5 eV": 0.79}, "shares_at_the_fermi_level_percent": {"Y 4d": 69, "the rest": 31}, "states_at_the_fermi_level_per_eV_per_atom_of_its_element": {"Y 4d": 1.29}}, "structure": {"cell": {"a": 9.122, "c": 5.313}, "sites": [["Y", "6h", 0.461, 0.0988, 0.25], ["Mg", "2c", "1/3", "2/3", 0.25], ["Mg", "6h", 0.0475, 0.8173, 0.25]], "relaxed_in": "r²SCAN", "starting_structure": "a calculated one from the Open Quantum Materials Database"}, "ground_state": {"method": "r²SCAN", "program": "our DFT code", "energy_above_hull_meV_per_atom": 86, "magnetic_order": "ferromagnetic", "kind_of_order_is_decided_in_this_method": false}, "notes_on_the_results": {"notes": ["Within 1.5 eV of the Fermi level the density of states, per eV and atom and averaged over about 0.1 eV, is highest (1.18) at +0.30 eV. It stays above half of that from −1.03 to +0.93 eV. Within 1.5 eV of the Fermi level it is lowest (0.47) at −1.35 eV.", "The remaining notes are on the crystal's structure and ground state.", "Another structure of this formula, one from Alexandria in space group I4/mmm, lies 26 meV per atom below the crystal.", "The magnetic order is undecided, since the lowest states are too close to rank with confidence. DFT often gives a metal weak moments that the real one lacks, so this one's may not be real."]}, "run_times": {"this_property": ["Our DFT code, r²SCAN single point with density of states (14 atoms, 175 k-points, 1,053-point k-mesh for the density of states, spin-polarised): 1.8 min on 16 vCPUs (Intel Xeon)."]}}